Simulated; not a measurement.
{"formula": "Na4OsO5", "space_group": "I4", "property": "magnetic ground state among collinear orders", "method": {"name": "r²SCAN", "program": "dft", "known_error": "On insulators without a U in our tests, it told rightly whether a magnet has a net moment or is an antiferromagnet in 124 of 135, missed measured ordered moments by 0.4 μB on average, and gave an order to 9 of 22 that really have none. Its competing phases and elements may have used any of our builds. Put on one zero, their energies agreed within 0.13 meV per atom in nine of ten, but about one magnetic run in fifty ended in another state."}, "notes": ["The moments are spins alone, and a site's is that within a sphere whose radius is about 0.4 of its atom's shortest bond. That holds only a third to three quarters of a 4d or 5d ion's spin.", "A label such as O1 counts that element's sites, in the structure's order.", "The values with spin–orbit coupling rest on a further run, with no atom moved and the spins started along c. All the others leave it out.", "The ground state's two gaps alone don't show whether spin–orbit coupling has inverted the bands.", "With spin–orbit coupling a gap in r²SCAN is usually too narrow, unless the bands are inverted, so it needn't be nearer the real one than the gap without.", "The magnetic orders were compared without spin–orbit coupling, which is strong on Os, and can change which is lowest."], "caution": "Some of these results are doubtful; see the notes after them.", "values": {"magnetic_order": "ferromagnetic", "kind_of_order_is_decided_in_this_method": true, "net_moment_μB_per_formula_unit": 2.0, "magnetisation_T": 0.19, "site_moments_μB": {"Os": 0.8, "O1": 0.14, "O2": 0.12}, "with_spin_orbit": {"sizes_of_spin_moments_μB": {"Os": 0.74}, "net_spin_moment_μB_per_formula_unit": 1.86}, "without_it_on_the_same_k_points": {"sizes_of_spin_moments_μB": {"Os": 0.8}, "net_spin_moment_μB_per_formula_unit": 2.0}, "list_of_orders": [{"order": "parallel spins", "energy_meV_per_magnetic_atom": 0}, {"order": "spins opposed in none of the Os–Os pairs at 4.65 Å, 1/4 at 5.60 Å and half at 7.21 Å", "energy_meV_per_magnetic_atom": 4.0}, {"order": "spins opposed in none of the Os–Os pairs at 4.65 Å, half at 5.60 Å and all at 7.21 Å", "energy_meV_per_magnetic_atom": 8.7}, {"order": "spins opposed in all of the Os–Os pairs at 4.65 Å, half at 5.60 Å and half at 7.21 Å", "energy_meV_per_magnetic_atom": 10.9}]}, "structure": {"cell": {"a": 7.206, "c": 4.647}, "sites": [["Na", "8c", 0.096, 0.3012, 0], ["Os", "2a", 0, 0, 0.4671], ["O", "2a", 0, 0, 0.0615], ["O", "8c", 0.0785, 0.25, 0.5037]], "relaxed_in": "r²SCAN", "starting_structure": "a calculated one from the Alexandria database"}, "ground_state": {"method": "r²SCAN", "program": "dft", "energy_above_hull_meV_per_atom": 57}, "notes_on_the_results": {"notes": ["By their coarse meshes of k-points, the list's energies can be several meV off.", "This is the lowest state found from eight collinear starts. The list's distances and energies, per Os, are from rougher runs with fewer k-points, on the structure relaxed from parallel spins. With the full k-points, and relaxed only where that promised a gain, the best other state of short period (spins opposed in none of the pairs at 4.65 Å, half at 5.60 Å and all at 7.21 Å) lies 8.8 meV per Os higher. An order that turns over less often, as with two layers up and two down, or unevenly, as with one spin in four, lies closer to parallel spins, at +4.0 meV per Os with the full k-points, but isn't counted as the best other state. The list leaves out further states, from +11.3 up.", "Without a U, the gap in r²SCAN of a compound with moments on an open d shell can be several times too narrow."]}}